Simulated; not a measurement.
{"formula": "C9H13NO10", "space_group": "P-1", "property": "band gap", "method": {"name": "HSE06, without phonons or spin–orbit coupling, but for the values that name the coupling", "program": "dft", "known_error": "In our tests on crystals of molecules or rare-gas atoms, HSE06's gap was 2 to 4.6 eV narrower than our G₀W₀'s and 3.8 narrower than one measured band gap, though 0.3 above one edge of absorption."}, "notes": ["Coordinates of k are in the reciprocal axes of the conventional cell."], "structure": {"cell": {"a": 6.627, "b": 9.437, "c": 9.724, "alpha": 84.3, "beta": 82.8, "gamma": 74.45}, "sites": [["C", "2i", 0.0449, 0.0434, 0.2003], ["C", "2i", 0.183, 0.9295, 0.1007], ["C", "2i", 0.2404, 0.4138, 0.9918], ["C", "2i", 0.2601, 0.2868, 0.7919], ["C", "2i", 0.2755, 0.2451, 0.3689], ["C", "2i", 0.2838, 0.5332, 0.9121], ["C", "2i", 0.3047, 0.4036, 0.7077], ["C", "2i", 0.3159, 0.5282, 0.7683], ["C", "2i", 0.4307, 0.1317, 0.2771], ["H", "2i", 0.0698, 0.2508, 0.5311], ["H", "2i", 0.1451, 0.9399, 0.6292], ["H", "2i", 0.1578, 0.7209, 0.2918], ["H", "2i", 0.1686, 0.5659, 0.3756], ["H", "2i", 0.1961, 0.2071, 0.9907], ["H", "2i", 0.2147, 0.4076, 0.104], ["H", "2i", 0.2497, 0.1853, 0.7543], ["H", "2i", 0.2584, 0.7731, 0.4825], ["H", "2i", 0.2895, 0.6291, 0.9624], ["H", "2i", 0.3295, 0.3962, 0.5962], ["H", "2i", 0.3492, 0.6219, 0.7052], ["H", "2i", 0.3541, 0.9082, 0.454], ["H", "2i", 0.3799, 0.8879, 0.8963], ["O", "2i", 0.033, 0.1748, 0.1781], ["O", "2i", 0.0508, 0.0165, 0.6936], ["O", "2i", 0.1373, 0.6715, 0.3861], ["O", "2i", 0.1896, 0.1802, 0.4756], ["O", "2i", 0.216, 0.7957, 0.1349], ["O", "2i", 0.241, 0.3776, 0.3401], ["O", "2i", 0.2518, 0.9883, 0.9879], ["O", "2i", 0.3116, 0.8409, 0.529], ["O", "2i", 0.4548, -0.0006, 0.3051], ["O", "2i", 0.4779, 0.8079, 0.8288], ["N", "2i", 0.2296, 0.2955, 0.9298]], "relaxed_in": "r²SCAN+rVV10", "starting_structure": "a measured one from the Crystallography Open Database"}, "values": {"band_gap_eV": 4.87, "gap_type": "direct", "valence_top_at": "zone-boundary point k = (0, 0.5, 0)", "conduction_bottom_at": "zone-boundary point k = (0, 0.5, 0)", "least_direct_gap_eV": 4.87, "band_gap_with_spin_orbit_eV": 4.87}, "ground_state": {"method": "r²SCAN+rVV10", "program": "dft", "energy_above_hull_meV_per_atom": 132, "band_gap_eV": 3.59, "magnetic_order": "none"}, "notes_on_the_results": {"notes": ["The conduction bands are as low at a point near k = (0.12, 0.47, 0.11), to within 0.01 eV.", "Spin–orbit coupling doesn't change the gap in r²SCAN on this structure, and so is taken not to change HSE06's.", "The remaining notes are on the crystal's structure and ground state.", "Its volume ends 9% smaller than in the measured structure from which it began. The calculation leaves out thermal and zero-point expansion."]}, "run_times": {"this_property": ["HSE06 single point with band energies (66 atoms, 12 k-points, bands at 7 k-points): 1.9 min on 16 vCPUs (Intel Xeon).", "r²SCAN single point, 2 runs (66 atoms): 7 s (18 k-points) and 19 s (72 k-points) on 16 vCPUs (AMD EPYC).", "r²SCAN single point with band energies, 2 runs (66 atoms, 18 k-points): 19 s (bands at 22 k-points) and 28 s (bands at 85 k-points) on 16 vCPUs.", "r²SCAN+SOC single point with band energies (66 atoms, 18 k-points, with a search for the band edges over many further k-points): 27 s on 16 vCPUs (AMD EPYC).", "Together these used 57 vCPU-minutes.", "Of these, the runs added for a study of the band edges with spin–orbit coupling (methods run: r²SCAN, r²SCAN+SOC) used 27 vCPU-minutes.", "A calculation may also rest on runs that weren't added for it."]}}